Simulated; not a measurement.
{"formula": "MnIrGe2", "space_group": "C2/m", "property": "magnetic ground state among collinear orders", "method": {"name": "r²SCAN", "program": "dft", "known_error": "On metals of V to Ni other than oxides and halides in our tests, it told rightly whether a magnet has a net moment or is an antiferromagnet in 82 of 96, made strong magnets' net moments 14% too large on average, and gave moments to 13 of 22 that have no magnetic order. Its competing phases and elements may have used any of our builds. Put on one zero, their energies agreed within 0.13 meV per atom in nine of ten, but about one magnetic run in fifty ended in another state."}, "notes": ["The moments are spins alone, and a site's is that within a sphere whose radius is about 0.4 of its atom's shortest bond.", "A label such as Mn1 counts that element's sites, in the structure's order.", "The values with spin–orbit coupling rest on a further run, with no atom moved and the spins started along c. All the others leave it out.", "Plain r²SCAN's moments in the antiferromagnetic metals that we tested were about right where the measured ones are large, but 1 to 2 μB too high where those are about 2 μB or less. Plain r²SCAN also gives moments, small or large, to many metals that have no magnetic order."], "caution": "Some of these results are doubtful; see the notes after them.", "values": {"magnetic_order": "antiferromagnetic", "kind_of_order_is_decided_in_this_method": true, "net_moment_μB_per_formula_unit": 0.0, "site_moments_μB": {"Mn1": [2.85, -2.85], "Mn2": [3.0, -3.0], "Ir": [0.08, -0.08], "Ge1": [0.05, -0.05]}, "with_spin_orbit": {"sizes_of_spin_moments_μB": {"Mn": {"from": 2.84, "to": 3.0}}}, "without_it_on_the_same_k_points": {"sizes_of_spin_moments_μB": {"Mn": {"from": 2.84, "to": 3.01}}}, "list_of_orders": [{"order": "the ground state's order (spins opposed in none of the Mn1–Mn2 pairs at 2.58 Å, all of the Mn1–Mn1 pairs at 3.97 Å, half at 6.47 Å and all at 6.51 Å)", "energy_meV_per_magnetic_atom": -14.8}, {"order": "spins opposed in none of the Mn1–Mn2 pairs at 2.58 Å, half of the Mn1–Mn1 pairs at 3.97 Å, 3/4 at 6.47 Å and half at 6.51 Å", "energy_meV_per_magnetic_atom": -12.7}, {"order": "spins opposed in none of the Mn1–Mn2 pairs at 2.58 Å, none of the Mn1–Mn1 pairs at 3.97 Å, all at 6.47 Å and none at 6.51 Å", "energy_meV_per_magnetic_atom": -3.6}, {"order": "parallel spins", "energy_meV_per_magnetic_atom": 0}, {"order": "spins opposed in all of the Mn1–Mn2 pairs at 2.58 Å, all of the Mn1–Mn1 pairs at 3.97 Å, half at 6.47 Å and all at 6.51 Å", "energy_meV_per_magnetic_atom": 63}]}, "structure": {"cell": {"a": 12.227, "b": 4.016, "c": 5.138, "beta": 98.54}, "sites": [["Mn", "2a", 0, 0, 0], ["Mn", "2c", 0, 0, 0.5], ["Ir", "4i", 0.1899, 0, 0.3132], ["Ge", "4i", 0.1909, 0, 0.8124], ["Ge", "4i", 0.4404, 0, 0.7322]], "relaxed_in": "r²SCAN", "starting_structure": "a calculated one from the Alexandria database"}, "ground_state": {"method": "r²SCAN", "program": "dft", "energy_above_hull_meV_per_atom": 127}, "notes_on_the_results": {"notes": ["By their coarse meshes of k-points, the list's energies can be several meV off.", "Spins are parallel out to 2.57 Å, and opposed in all of the Mn1–Mn1 pairs at 4.02 Å and in all of the Mn2–Mn2 pairs at 4.02 Å. The spins form alternating (110) layers, 3.8 Å apart.", "This is the lowest state found from 12 collinear starts. The list's distances and energies, per Mn, are from rougher runs with fewer k-points, on the structure relaxed from parallel spins. With the two compared states relaxed and with the full k-points, this state lies 26 meV per Mn below parallel spins. The list leaves out further states, from +9.2 up."]}}